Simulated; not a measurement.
{"material": "amorphous SiO₂/largely crystalline HfO₂ with an oxide layer of 75% Lu and 25% Ca", "family": "dipole layers between amorphous silica and largely crystalline hafnia", "design": {"dopant": "Ca", "codopant": "Lu", "share": 75}, "added_cations_1e14_per_cm2": {"Ca": 1.81, "Lu": 5.44}, "method": "Learned potentials made this structure. NEP89 quenched the two films, and PET-MAD relaxed them, and then, with every mass set to 25 u, melted the middle of the stack at 5000 K, held it at 3200 K for 4.5 ps, cooled it to 1400 K in 9 ps and then to 100 K, and relaxed it. r²SCAN at 500 eV (PAW, Γ point, dipole correction) then relaxed it for up to 12 steps, towards 0.12 eV/Å. Atoms tagged 0 stayed where the potentials put them, and those tagged 2 moved as one body. The undoped stacks' and crystalline oxides' values were calculated beforehand in the DFT code, with the same PAW files. A threshold shift is the vacuum step of a blank, which is the same stack with a layer of HfO₂, less this stack's.", "check_against_measurements": "This method missed its check: for six elements, differences between mean shifts were 0.32 V off, where 0.25 was allowed and predicting no change gives 0.44. That supports a large change's direction, and not its size. The other quantities are unchecked. No measured shift was compared for Ca. No measured shift was compared for Lu.", "limits": "There is no silicon channel, gate metal or fixed charge, and the layer was put at the interface by hand. The potentials have no explicit long-range electrostatics. PET-MAD's energies favour large dipoles more than r²SCAN's do, so it probably exaggerates differences between layers. The slab's free faces can set its gap. The melt's height is fixed by an assumed volume for each oxide, which the added thickness mostly repeats.", "note": "This is one small glass. Its step scatters from glass to glass by 0.6 to 1.2 V, depending on the layer, so only the mean of many is a prediction. A state's shares are as the DFT code divides it among the atoms, and another division would give other shares.", "zero_of_the_shifts": "The blank only adds HfO₂ to HfO₂, which should shift nothing, yet its vacuum step lies 0.26 ± 0.05 V from that of the stack with no layer, for an unknown cause. So the zero of these shifts is unsure by about that much, and those from the blank were mostly more negative than the measured ones.", "threshold_shift_of_all_cells_V": {"mean": -0.442, "standard_error": 0.078, "cells": 128, "mean_from_the_stack_with_no_layer": -0.178}, "r2SCAN": {"vacuum_step_hafnia_less_silica_eV": -0.73, "slab_gap_eV": 4.212, "highest_filled_state_shares": {"O": 0.93, "Si": 0.01, "Hf": 0.05, "Lu": 0.0, "Ca": 0.01}, "lowest_empty_state_shares": {"O": 0.39, "Si": 0.0, "Hf": 0.61, "Lu": 0.0, "Ca": 0.0}, "threshold_shift_V": -0.566, "largest_force_left_eV_per_angstrom": 0.084, "dopants": {"Ca": {"effective_coordination_number": 5.07, "oxygen_bond_angstrom": 2.406, "share_of_its_oxygens_on_Si": 0.2, "share_of_its_oxygens_on_Hf": 0.7}, "Lu": {"effective_coordination_number": 4.66, "oxygen_bond_angstrom": 2.207, "share_of_its_oxygens_on_Si": 0.36, "share_of_its_oxygens_on_Hf": 0.59}}, "Si_O_Si_bridges": 43, "oxygens_on_one_Si": 10, "O_O_bonds": 0}, "structure_from_the_learned_potentials": {"cell_angstrom": [10.5, 10.5, 29.0], "elements": "O O Si O O O O Si O O O Si O O O Si O Si Si O O O O O O O Si O Si Si O O O Si O O Si O Si O Si O O O O Si O O Si O Si O O O O Si O O Si O O Si Si O O Si Si O Si Si O O O O Hf O O O O O O O O O Hf Hf O Hf Hf O O Hf O Hf O O O Hf O Hf Hf O O O O O O Hf Hf O O O Hf Hf O O Hf O Hf O O Hf O O O Hf O O O O Hf Hf O Hf O O O Hf O O O O Hf Hf O Lu O O O O Lu Lu Lu Ca Lu O O Lu O O Ca O O", "tags": "1000100110000110010010110010011010101111100110011111001110000100111100112212111222122212111221121121212122212211121212112222122111122211211121211111111111111111111", "positions_angstrom": [[6.436, 9.071, 9.992], [10.329, 9.98, 5.472], [3.38, 1.358, 6.175], [6.757, 5.049, 8.369], [0.752, 9.31, 9.942], [6.169, 8.656, 5.672], [4.841, 9.188, 7.854], [0.825, 8.579, 11.386], [4.652, 3.178, 14.556], [3.032, 5.545, 5.247], [8.821, 7.913, 5.548], [7.364, 7.682, 6.215], [7.902, 3.769, 6.4], [7.922, 6.958, 10.078], [3.148, 1.849, 10.407], [0.332, 0.782, 6.29], [10.494, 8.426, 7.58], [4.179, 2.017, 9.174], [10.331, 9.633, 8.67], [9.469, 2.91, 8.396], [8.788, 4.609, 10.177], [4.723, 3.605, 8.996], [3.952, 5.995, 10.324], [5.201, 0.746, 9.512], [10.488, 4.592, 6.692], [1.016, 7.548, 5.281], [10.046, 3.76, 9.67], [3.54, 8.05, 5.909], [9.413, 3.357, 6.836], [3.561, 7.383, 11.116], [0.052, 3.852, 13.537], [0.295, 0.471, 7.894], [0.115, 2.938, 10.918], [10.304, 8.426, 5.95], [3.997, 8.838, 10.364], [1.853, 0.997, 5.855], [0.436, 0.066, 13.507], [9.633, 9.67, 13.879], [3.559, 2.214, 11.968], [4.253, 7.558, 12.574], [0.531, 2.745, 12.469], [9.912, 2.078, 5.968], [6.963, 6.157, 5.912], [6.282, 4.99, 10.806], [0.796, 4.68, 9.162], [3.625, 4.202, 6.013], [1.872, 6.428, 7.412], [1.307, 9.747, 12.409], [7.716, 8.356, 9.304], [4.894, 9.377, 14.6], [4.77, 4.56, 10.426], [2.117, 2.507, 12.665], [3.558, 1.579, 7.782], [3.666, 2.724, 5.324], [1.951, 7.425, 11.262], [5.046, 9.63, 9.372], [4.417, 1.046, 12.719], [4.324, 0.111, 5.708], [2.386, 6.914, 5.929], [5.187, 4.408, 6.38], [7.48, 7.823, 7.815], [8.936, 8.295, 13.243], [4.714, 9.126, 6.253], [2.556, 3.998, 7.236], [8.996, 7.314, 14.533], [7.458, 5.423, 9.804], [5.78, 4.22, 14.952], [4.291, 3.665, 11.687], [6.7, 4.818, 6.758], [1.29, 4.928, 7.648], [9.94, 7.954, 11.969], [8.822, 9.534, 9.264], [6.359, 5.794, 23.689], [1.109, 8.548, 21.928], [0.678, 0.991, 16.513], [1.101, 5.82, 21.737], [4.696, 4.644, 18.079], [2.89, 2.008, 19.791], [0.474, 2.129, 18.43], [4.613, 8.55, 21.916], [4.611, 0.575, 21.731], [6.359, 0.544, 23.684], [4.443, 7.468, 18.396], [2.856, 5.796, 23.683], [9.862, 9.668, 22.226], [8.107, 1.831, 23.321], [1.608, 7.516, 18.522], [8.108, 7.08, 23.318], [1.258, 0.723, 19.658], [2.857, 5.034, 20.008], [2.027, 6.015, 14.984], [4.609, 1.833, 23.315], [4.608, 3.299, 21.926], [4.572, 0.826, 19.508], [6.544, 7.147, 19.708], [9.859, 8.233, 23.753], [9.706, 7.089, 19.384], [7.993, 0.689, 19.558], [6.357, 8.235, 23.74], [4.745, 5.899, 19.6], [4.609, 7.085, 23.31], [10.18, 1.415, 12.922], [6.357, 2.985, 23.75], [1.394, 0.514, 14.69], [1.105, 3.296, 21.925], [9.856, 5.791, 23.689], [8.115, 8.545, 21.928], [0.99, 4.412, 15.275], [9.854, 4.415, 22.218], [9.855, 2.983, 23.746], [6.674, 3.516, 16.22], [2.665, 8.412, 16.125], [8.166, 5.979, 19.674], [2.855, 4.416, 22.218], [7.584, 10.172, 17.936], [2.862, 8.235, 23.74], [2.98, 8.839, 18.0], [9.862, 0.543, 23.697], [9.701, 3.707, 17.86], [1.036, 4.769, 17.963], [2.856, 2.984, 23.745], [2.862, 9.668, 22.214], [8.114, 0.569, 21.74], [4.61, 5.82, 21.733], [8.248, 2.422, 18.502], [1.107, 1.832, 23.317], [2.863, 0.544, 23.682], [4.745, 9.97, 17.955], [6.358, 4.591, 20.07], [6.338, 9.872, 20.121], [6.306, 3.32, 18.308], [6.359, 4.416, 22.22], [8.105, 3.292, 21.926], [1.106, 7.082, 23.317], [7.956, 4.982, 17.934], [9.804, 4.536, 19.993], [8.106, 5.819, 21.736], [0.93, 5.998, 19.566], [9.784, 5.079, 16.108], [2.877, 9.848, 20.061], [1.104, 0.573, 21.736], [1.995, 0.158, 17.816], [6.365, 9.668, 22.215], [6.265, 8.649, 18.363], [5.406, 5.78, 15.293], [2.874, 3.415, 18.134], [1.971, 2.928, 16.181], [9.718, 2.442, 16.117], [10.158, 9.85, 16.556], [6.238, 1.898, 19.822], [8.224, 2.651, 14.64], [7.76, 6.01, 15.793], [5.476, 9.408, 12.673], [8.055, 9.678, 15.793], [4.881, 1.101, 15.022], [4.696, 2.09, 17.783], [7.172, 4.408, 14.052], [3.869, 7.284, 14.821], [7.145, 7.762, 16.796], [9.874, 10.409, 20.022], [0.513, 7.671, 16.277], [6.943, 1.017, 14.747], [7.432, 8.683, 12.856]]}, "structure_after_r2SCAN": {"cell_angstrom": [10.5, 10.5, 29.0], "elements": "O O Si O O O O Si O O O Si O O O Si O Si Si O O O O O O O Si O Si Si O O O Si O O Si O Si O Si O O O O Si O O Si O Si O O O O Si O O Si O O Si Si O O Si Si O Si Si O O O O Hf O O O O O O O O O Hf Hf O Hf Hf O O Hf O Hf O O O Hf O Hf Hf O O O O O O Hf Hf O O O Hf Hf O O Hf O Hf O O Hf O O O Hf O O O O Hf Hf O Hf O O O Hf O O O O Hf Hf O Lu O O O O Lu Lu Lu Ca Lu O O Lu O O Ca O O", "tags": "1000100110000110010010110010011010101111100110011111001110000100111100112212111222122212111221121121212122212211121212112222122111122211211121211111111111111111111", "positions_angstrom": [[6.432, 9.102, 9.959], [10.329, 9.98, 5.472], [3.38, 1.358, 6.175], [6.757, 5.049, 8.369], [0.812, 9.324, 9.892], [6.169, 8.656, 5.672], [4.841, 9.188, 7.854], [0.875, 8.576, 11.32], [4.592, 3.134, 14.518], [3.032, 5.545, 5.247], [8.821, 7.913, 5.548], [7.364, 7.682, 6.215], [7.902, 3.769, 6.4], [7.861, 6.96, 10.091], [3.111, 1.888, 10.379], [0.332, 0.782, 6.29], [10.494, 8.426, 7.58], [4.168, 2.031, 9.174], [10.331, 9.633, 8.67], [9.469, 2.91, 8.396], [8.813, 4.642, 10.16], [4.723, 3.605, 8.996], [4.036, 6.048, 10.32], [5.199, 0.773, 9.503], [10.488, 4.592, 6.692], [1.016, 7.548, 5.281], [10.049, 3.768, 9.654], [3.54, 8.05, 5.909], [9.413, 3.357, 6.836], [3.597, 7.437, 11.088], [-0.044, 3.852, 13.401], [0.295, 0.471, 7.894], [0.101, 2.879, 10.851], [10.304, 8.426, 5.95], [3.962, 8.865, 10.299], [1.853, 0.997, 5.855], [0.519, 0.05, 13.431], [9.78, 9.589, 13.838], [3.533, 2.242, 11.945], [4.274, 7.69, 12.541], [0.508, 2.721, 12.401], [9.912, 2.078, 5.968], [6.963, 6.157, 5.912], [6.306, 4.916, 10.811], [0.8, 4.69, 9.157], [3.625, 4.202, 6.013], [1.872, 6.428, 7.412], [1.395, 9.726, 12.346], [7.704, 8.357, 9.31], [4.94, 9.423, 14.672], [4.777, 4.57, 10.42], [2.089, 2.543, 12.633], [3.558, 1.579, 7.782], [3.666, 2.724, 5.324], [1.979, 7.4, 11.217], [5.039, 9.659, 9.366], [4.398, 1.067, 12.626], [4.324, 0.111, 5.708], [2.386, 6.914, 5.929], [5.187, 4.408, 6.38], [7.48, 7.823, 7.815], [8.944, 8.355, 13.097], [4.714, 9.126, 6.253], [2.556, 3.998, 7.236], [8.883, 7.323, 14.335], [7.453, 5.413, 9.812], [5.718, 4.228, 14.737], [4.239, 3.709, 11.677], [6.7, 4.818, 6.758], [1.29, 4.928, 7.648], [9.946, 7.989, 11.834], [8.833, 9.518, 9.275], [6.286, 6.003, 23.43], [1.036, 8.757, 21.67], [0.593, 1.166, 16.32], [1.027, 6.03, 21.478], [4.65, 4.787, 17.849], [2.863, 2.174, 19.52], [0.426, 2.326, 18.238], [4.539, 8.759, 21.658], [4.538, 0.784, 21.473], [6.286, 0.753, 23.426], [4.368, 7.623, 18.092], [2.783, 6.005, 23.424], [9.788, 9.877, 21.967], [8.034, 2.04, 23.062], [1.546, 7.702, 18.341], [8.034, 7.289, 23.06], [1.197, 0.902, 19.415], [2.788, 5.208, 19.75], [2.006, 6.078, 14.788], [4.536, 2.042, 23.056], [4.534, 3.508, 21.667], [4.51, 0.974, 19.253], [6.446, 7.339, 19.473], [9.785, 8.442, 23.494], [9.63, 7.242, 19.017], [7.924, 0.832, 19.291], [6.283, 8.444, 23.482], [4.672, 6.073, 19.342], [4.535, 7.294, 23.051], [10.2, 1.356, 12.834], [6.283, 3.194, 23.491], [1.448, 0.571, 14.598], [1.031, 3.505, 21.667], [9.782, 6.0, 23.43], [8.041, 8.754, 21.669], [0.908, 4.531, 15.098], [9.781, 4.624, 21.96], [9.782, 3.192, 23.487], [6.695, 3.639, 16.012], [2.502, 8.524, 15.902], [8.081, 6.189, 19.42], [2.782, 4.625, 21.96], [7.459, 10.348, 17.658], [2.789, 8.444, 23.481], [2.888, 9.0, 17.739], [9.789, 0.752, 23.439], [9.634, 3.883, 17.651], [0.99, 4.943, 17.71], [2.783, 3.193, 23.487], [2.788, 9.876, 21.956], [8.041, 0.778, 21.482], [4.536, 6.029, 21.474], [8.209, 2.575, 18.311], [1.034, 2.041, 23.059], [2.79, 0.752, 23.424], [4.659, 10.151, 17.621], [6.287, 4.785, 19.828], [6.235, 10.043, 19.845], [6.279, 3.494, 18.092], [6.285, 4.625, 21.961], [8.032, 3.501, 21.667], [1.032, 7.291, 23.058], [7.853, 5.109, 17.732], [9.729, 4.743, 19.749], [8.033, 6.028, 21.478], [0.862, 6.158, 19.318], [9.704, 5.238, 15.927], [2.835, 10.026, 19.804], [1.031, 0.782, 21.478], [1.929, 0.328, 17.585], [6.292, 9.877, 21.956], [6.171, 8.805, 18.093], [5.357, 5.797, 15.068], [2.806, 3.587, 17.892], [1.899, 3.058, 15.977], [9.663, 2.626, 15.924], [10.046, 10.055, 16.409], [6.159, 2.07, 19.568], [8.171, 2.702, 14.412], [7.657, 6.058, 15.61], [5.472, 9.627, 12.74], [7.99, 9.73, 15.557], [4.894, 1.16, 15.349], [4.686, 2.209, 17.456], [7.044, 4.369, 13.759], [3.824, 7.356, 14.712], [7.136, 7.83, 16.641], [9.803, 10.573, 19.768], [0.358, 7.819, 16.122], [6.899, 1.073, 14.663], [7.493, 8.933, 12.748]]}, "run_times": ["melt and quench of 2 cells with the learned potential PET-MAD, 64 runs (163 atoms): 2,431 to 6,362 s each on 4 vCPUs (AMD EPYC, Intel Xeon).", "r²SCAN relaxation, 128 runs (163 atoms): 152 to 1,458 s each on 16 vCPUs (AMD EPYC, Intel Xeon).", "HSE06 single point, 4 runs (163 atoms): 861 to 1,273 s each on 16 vCPUs (AMD EPYC, Intel Xeon)."]}